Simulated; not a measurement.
{"formula": "Rb2PaO4", "space_group": "I4/mmm", "property": "orbital make-up of the electronic states", "method": {"name": "r²SCAN, with Löwdin's projections of the states", "program": "our DFT code", "known_error": "In our tests on 61 crystals, our DFT code and VASP agreed within 0.05 eV on a centre and 1 point on a share nine times in ten, but another choice of orbitals often changes a share by 10 to 60% of itself, and typically moves a centre by 0.1 eV, or by 0.3 for an early metal's d and 0.7 for a metal's p."}, "notes": ["Our DFT code projects the states on free atoms' orbitals, made orthogonal by Löwdin's method, and our own script averages over energy, so counts and shares are approximate.", "A shell's centre is the mean energy of the middle 80% of its filled states, over all its element's atoms, and its marks are the means around their 10% and 90% points. Its count includes its share of the bonds, so a formally empty shell has one too.", "What a shell has below the lowest energy that is counted, as in the 2s bands of N, O and F, is left out, so its count can be short.", "Energies are from the Fermi level, and states are counted down to −12 eV, or −17 for Rb 4p. A shell may have gaps between its marks, so its centre is a mean and needn't be a level. Weight in a distant band can pull a mark far out, and the centre too.", "In reality the 5f states of Pa are much changed by spin–orbit coupling and by correlation, which are left out, so their figures are only a rough guide.", "Densities of states are of both spins, and are converged to about 5%, except beside narrow peaks and in dips. Those at the Fermi level are averaged over about 0.1 eV, so beside a steep edge they take in its tail.", "The empty d shell of Rb isn't projected on, though those of Ca, Sr and Ba are. So the other atoms' figures take in part of that weight, and can read up to about a fifth higher than they would beside one of those three.", "The rest of the states lies in shells that aren't named, such as most elements' outer s, or in no orbital, as between the atoms. Most metals' empty p shells aren't projected on, so their neighbours' counts and shares take in part of that weight.", "The d shell of Pa is wide enough to take in part of the neighbours' states, so its weight in the filled states and at the Fermi level can be too high.", "These states are calculated without spin–orbit coupling, which would split Rb 4p.", "The remaining notes are on the crystal's structure and ground state.", "Few compounds of Pa have been made, so a missing competing phase is likelier than usual.", "Without a U, r²SCAN can turn an insulating oxide or halide with moments into a metal.", "r²SCAN can give a metal moments that are too large, or that the real one lacks, and can choose the wrong order."], "caution": "The crystal's structure or ground state is in some doubt; see the notes after the results.", "values": {"filled_shells": {"Rb 4p": {"electrons_per_atom": 5.9, "centre_eV": -9.55, "lower_mark_eV": -9.7, "upper_mark_eV": -9.4}, "Pa 6d": {"electrons_per_atom": 1.7, "centre_eV": -2.79, "lower_mark_eV": -4.8, "upper_mark_eV": -2.0}, "Pa 5f": {"electrons_per_atom": 1.6, "centre_eV": -1.66, "lower_mark_eV": -2.5, "upper_mark_eV": -0.6}, "O 2p": {"electrons_per_atom": 4.7, "centre_eV": -1.82, "lower_mark_eV": -3.2, "upper_mark_eV": -0.6}}, "states_at_the_fermi_level_per_eV_per_atom": 0.23, "mean_states_per_eV_per_atom_in_ranges_from_the_fermi_level": {"−1.5 to 0 eV": 0.73, "−0.3 to 0 eV": 0.29, "0 to 0.3 eV": 0.27, "0 to 1.5 eV": 0.095}, "shares_at_the_fermi_level_percent": {"O 2p": 75, "Pa 5f": 14, "Pa 6d": 1, "the rest": 11}, "states_at_the_fermi_level_per_eV_per_atom_of_its_element": {"Pa 6d": 0.009, "Pa 5f": 0.22, "O 2p": 0.3}}, "structure": {"cell": {"a": 4.436, "c": 13.986}, "sites": [["Rb", "4e", 0, 0, 0.3478], ["Pa", "2a", 0, 0, 0], ["O", "4c", 0, 0.5, 0], ["O", "4e", 0, 0, 0.1437]], "relaxed_in": "r²SCAN", "starting_structure": "a calculated one from the Alexandria database"}, "ground_state": {"method": "r²SCAN", "program": "our DFT code", "energy_above_hull_meV_per_atom": 72, "magnetic_order": "ferromagnetic", "kind_of_order_is_decided_in_this_method": false}, "notes_on_the_results": {"notes": ["Within 1.5 eV of the Fermi level the density of states, per eV and atom and averaged over about 0.1 eV, is highest (1.03) at the lower end of that range. Within 1.5 eV of the Fermi level it is lowest (0.000) at the upper end of that range.", "The remaining notes are on the crystal's structure and ground state.", "The magnetic order is undecided, since the lowest states are too close to rank with confidence.", "Spin–orbit coupling takes the ground state's density of states at the Fermi level from 0.23 to 0.46 per eV per atom.", "Spin–orbit coupling takes the ground state's largest spin moment from 0.27 to 0.07 μB."]}, "run_times": {"this_property": ["Our DFT code, r²SCAN single point with density of states (7 atoms, 9×9×9 k-mesh, 16×16×16 k-mesh for the density of states, spin-polarised): 50 s on 16 vCPUs (Intel Xeon)."]}}